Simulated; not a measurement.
{"formula": "CaSiN2", "space_group": "Pbca", "property": "band gap", "method": {"name": "HSE06, without phonons or spin–orbit coupling, but for the values that name the coupling", "program": "dft"}, "notes": ["The remaining notes are on the crystal's structure and ground state.", "A real form can lie above another if it is made at high pressure or temperature. DFT can also misrank two forms, as r²SCAN puts rutile above anatase, and hcp Co above bcc."], "structure": {"cell": {"a": 5.121, "b": 10.196, "c": 14.788}, "sites": [["Ca", "8c", 0.1521, 0.2257, 0.1875], ["Ca", "8c", 0.241, 0.509, 0.5651], ["Si", "8c", 0.1837, 0.23, 0.4373], ["Si", "8c", 0.2272, 0.5163, 0.812], ["N", "8c", 0.0949, 0.5232, 0.2156], ["N", "8c", 0.1486, 0.7231, 0.0354], ["N", "8c", 0.1953, 0.5732, 0.4091], ["N", "8c", 0.2234, 0.1799, 0.8382]], "relaxed_in": "r²SCAN", "starting_structure": "a measured one from the Crystallography Open Database"}, "values": {"band_gap_eV": 4.75, "gap_type": "direct", "valence_top_at": "Γ", "conduction_bottom_at": "Γ", "least_direct_gap_eV": 4.75, "band_gap_with_spin_orbit_eV": 4.75}, "measured": ["The measured optical gap is 4.5 eV, at an unstated temperature, by diffuse reflectance, taken here to be of the form with space group Pbca (quoted by Mohn et al., Journal of Chemical Theory and Computation, 2026).", "A measured optical gap includes the effect of vibrations, which usually narrow it, by as much as 1 eV in the widest gaps. The exciton's binding lowers it too, and only some calculations include that. It can lie above a calculated one where the gap is indirect or forbidden, or where it is read from a Tauc plot, which depends on the kind of transition that is assumed.", "Measured: optical gap 4.16 eV (orthorhombic, approximate value, diffuse reflection spectrum)."], "ground_state": {"method": "r²SCAN", "program": "dft", "energy_above_hull_meV_per_atom": 14, "band_gap_eV": 4.01, "magnetic_order": "none"}, "notes_on_the_results": {"notes": ["Spin–orbit coupling doesn't change the gap in r²SCAN on this structure, and so is taken not to change HSE06's.", "The remaining notes are on the crystal's structure and ground state.", "The crystal lies 14 meV per atom above another structure of this formula, one from our own calculations in space group P2_12_12_1."], "on_the_method": {"known_error": "In our tests on crystals other than halides to which it gave 4 to 6 eV, HSE06 missed 14 measured band gaps by 0.4 eV on average, nearly always too narrow, and 28 edges of absorption by as much, either way."}}, "run_times": {"this_property": ["HSE06 single point with band energies (64 atoms, 8 k-points, bands at 5 k-points): 73 s on 32 vCPUs (AMD EPYC).", "r²SCAN+SOC single point with band energies (64 atoms, 16 k-points, with a search for the band edges over many further k-points): 88 s on 16 vCPUs (AMD EPYC).", "Together these used 62 vCPU-minutes.", "Of these, the runs added for a study of the band edges with spin–orbit coupling (methods run: r²SCAN+SOC) used 23 vCPU-minutes.", "A calculation may also rest on runs that weren't added for it."]}}